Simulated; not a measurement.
{"formula": "Tb2SnS5", "space_group": "Pbam", "property": "Seebeck coefficient against doping and temperature", "of": {"carriers": "electrons"}, "method": {"name": "Boltzmann equation at a constant relaxation time, on HSE06's bands without spin–orbit coupling, as our own script fitted them to its levels and r²SCAN's", "program": "Our DFT code and BoltzTraP2 26.3.1", "known_error": "In our tests on 16 doped crystals with gaps under 1 eV in r²SCAN, it missed 66 measured coefficients by 20 μV/K in the median, and nine in ten by under 70. Those tests were with spin–orbit coupling."}, "notes": ["BoltzTraP2 interpolated the bands from 155 k-points that symmetry leaves distinct, and misses further points near the edges by about 2 meV.", "Each mass is that of one parabolic band with as many electrons and the same conductivity or Seebeck coefficient. Those are of the electrons alone, and count the undoped crystal's own among them.", "The values without an axis are for grains of all orientations side by side.", "While one sign of carrier conducts, the coefficient depends on how the relaxation time changes with energy, and not on its length. The second set of values has scattering in proportion to the density of states, which in doped crystals missed measurements by more, nearly always falling short, and sometimes had the wrong sign.", "Doping only moves the Fermi level in the static crystal's bands, which is crude at 10²¹ per cm³. Phonon drag and polarons are left out, and whether the crystal can be so doped or so heated isn't calculated.", "The remaining notes are on the crystal's structure and ground state.", "Tb is calculated as trivalent, with its 4f electrons held in the core, so their moment and levels are left out. Its PAW file is pslibrary's, regenerated with an added f projector that was set by agreement with VASP.", "The ground state's values with spin–orbit coupling are our DFT code's without it, plus the changes that VASP finds in r²SCAN, since our DFT code can't add it with our PAW files that hold 4f electrons in the core."], "caution": "Some of these results are doubtful; see the notes after them.", "structure": {"cell": {"a": 7.758, "b": 11.346, "c": 3.809}, "sites": [["Tb", "4g", 0.0277, 0.3268, 0], ["Sn", "2b", 0, 0, 0.5], ["S", "2d", 0, 0.5, 0.5], ["S", "4g", 0.1686, 0.0964, 0], ["S", "4h", 0.1765, 0.806, 0.5]], "relaxed_in": "r²SCAN", "starting_structure": "a measured one from the Crystallography Open Database"}, "values": {"net_doping_per_cm3": [1e+18, 1e+19, 1e+20, 1e+21], "seebeck_coefficient_microvolt_per_K": {"300 K": [-328, -149, -53, null], "600 K": [-430, -240, -105, null], "900 K": [-482, -308, -150, null]}, "seebeck_coefficient_with_scattering_by_density_of_states_microvolt_per_K": {"300 K": [-272, -102, -10, null], "600 K": [-362, -174, -39, null], "900 K": [-412, -226, -71, null]}, "seebeck_coefficient_by_axis_microvolt_per_K": {"a": {"300 K": [-319, -141, -65, null], "600 K": [-427, -240, -126, null], "900 K": [-464, -322, -174, null]}, "b": {"300 K": [-328, -150, -52, null], "600 K": [-430, -240, -104, null], "900 K": [-488, -308, -150, null]}, "c": {"300 K": [-330, -152, -51, null], "600 K": [-431, -241, -100, null], "900 K": [-482, -304, -142, null]}}, "conductivity_over_relaxation_time_1e18_per_ohm_m_s": {"300 K": [0.11, 1.0, 8.6, null], "600 K": [0.099, 0.96, 8.4, null], "900 K": [0.098, 0.9, 8.1, null]}, "conductivity_over_relaxation_time_by_axis_1e18_per_ohm_m_s": {"a": {"300 K": [0.048, 0.45, 3.4, null], "600 K": [0.042, 0.4, 3.6, null], "900 K": [0.043, 0.39, 3.8, null]}, "b": {"300 K": [0.13, 1.2, 10, null], "600 K": [0.12, 1.1, 9.8, null], "900 K": [0.11, 1.0, 9.5, null]}, "c": {"300 K": [0.15, 1.5, 12, null], "600 K": [0.14, 1.4, 12, null], "900 K": [0.14, 1.3, 11, null]}}, "undoped_seebeck_coefficient_microvolt_per_K": {"600 K": -551, "900 K": -428}, "undoped_seebeck_coefficient_with_scattering_by_density_of_states_microvolt_per_K": {"600 K": -775, "900 K": -518}, "undoped_seebeck_coefficient_by_axis_microvolt_per_K": {"a": {"600 K": -53, "900 K": -158}, "b": {"600 K": -688, "900 K": -517}, "c": {"600 K": -670, "900 K": -469}}, "undoped_conductivity_over_relaxation_time_1e18_per_ohm_m_s": {"600 K": 0.00073, "900 K": 0.028}, "undoped_conductivity_over_relaxation_time_by_axis_1e18_per_ohm_m_s": {"a": {"600 K": 0.00044, "900 K": 0.016}, "b": {"600 K": 0.00078, "900 K": 0.031}, "c": {"600 K": 0.00096, "900 K": 0.038}}, "undoped_carriers_of_each_sign_per_cm3": {"600 K": 6200000000000000.0, "900 K": 2.7e+17}, "fermi_level_above_the_conduction_band_bottom_eV": {"300 K": [-0.03, 0.05, 0.24, null], "600 K": [-0.12, 0.01, 0.22, null], "900 K": [-0.24, -0.06, 0.19, null]}, "conductivity_mass_in_electron_masses": {"300 K": [0.26, 0.27, 0.33, null], "600 K": [0.29, 0.29, 0.34, null], "900 K": [0.31, 0.31, 0.35, null]}, "seebeck_mass_in_electron_masses": {"300 K": [0.27, 0.28, 0.39, null], "600 K": [0.3, 0.31, 0.41, null], "900 K": [0.35, 0.36, 0.44, null]}, "highest_power_factor_over_relaxation_time_1e10_W_per_m_K2_s": {"300 K": 3.0, "600 K": 11, "900 K": 22}, "doping_at_that_power_factor_per_cm3": {"300 K": 2e+20, "600 K": 3e+20, "900 K": 3e+20}, "seebeck_coefficient_at_that_power_factor_microvolt_per_K": {"300 K": -41, "600 K": -71, "900 K": -98}, "with_a_coefficient_of_at_least_100_microvolt_per_K": {"highest_power_factor_over_relaxation_time_1e10_W_per_m_K2_s": {"300 K": 2.3, "600 K": 9.6, "900 K": 22}, "doping_at_that_power_factor_per_cm3": {"300 K": 1e+19, "600 K": 1e+20, "900 K": 3e+20}, "seebeck_coefficient_at_that_power_factor_microvolt_per_K": {"300 K": -125, "600 K": -101, "900 K": -101}}, "gap_of_these_bands_eV": 0.93}, "ground_state": {"method": "r²SCAN", "program": "our DFT code", "energy_above_hull_meV_per_atom": 8, "magnetic_order_without_4f_moments": "none"}, "notes_on_the_results": {"notes": ["The bands are r²SCAN's, corrected by a fit to HSE06's own levels at 54 k-points. Near the edges the fit misses a point that is left out of it by about 3 meV, on average.", "The bands have a gap of 0.93 eV, against a gap of 0.47 eV in r²SCAN. The 4f electrons of Tb are held in the core. That leaves out their moments, which would scatter the carriers, and their levels, which may lie in the gap and trap them.", "Within 0.3 eV of their bottom, the conduction bands have minima at Γ (one valley) and at the zone-boundary point k = (0, 0, 0.5) (one valley, 0.24 eV higher). Here k is in the reciprocal axes of the conventional cell. Valleys with a barrier of under 15 meV between them count as one.", "These bands leave out spin–orbit coupling, which our DFT code can't give with the PAW files that we made to hold 4f in the core. It would change the coefficient wherever it splits or moves a band's edge. In VASP's r²SCAN, the bands have a gap of 0.46 eV with it, and a gap of 0.46 eV without.", "The undoped crystal's own electrons and holes change the coefficient by 10 μV/K or more up to 10¹⁸ per cm³ at 900 K, and the second set's often at heavier doping and lower temperature too. Those values hang on the gap, and on giving electrons and holes the same relaxation time.", "The undoped values hang on the gap, and the coefficient above all on the assumption that electrons and holes have the same relaxation time. At 600 K they hold only for a perfect crystal, since a real one's defects can outnumber so few carriers. At 300 K the gap is too wide for the sums to give them.", "A null Seebeck coefficient at one doping is where the Fermi level would lie over 0.5 eV beyond the gap, which wasn't calculated.", "The highest power factor is sought among the dopings of 10¹⁷ to 10²¹ per cm³ that give the coefficient the carriers' own sign, and leave the Fermi level within 0.5 eV of the gap. At 300, 600 and 900 K its coefficient is under 100 μV/K in size, so the carriers' own conduction of heat would leave a poor thermoelectric.", "The remaining notes are on the crystal's structure and ground state.", "In r²SCAN, a gap as narrow as this crystal's is often half the real one, or less."]}, "run_times": {"this_property": ["Our DFT code, r²SCAN single point with band energies, 3 runs (16 atoms, 60 k-points): from 15 s (bands at 30 k-points) to 24 s (bands at 110 k-points) on 16 vCPUs (Intel Xeon), summing to 54 s.", "Our DFT code, r²SCAN single point with band energies, 2 runs (16 atoms, 60 k-points): 17 s (bands at 6 k-points) and 27 s (bands at 9 k-points) on 4 vCPUs (Intel Xeon).", "Gaussian-process model of a hybrid's correction to the bands, 3 runs: 2 to 3 s each on 4 vCPUs (Intel Xeon), summing to 8 s.", "Our DFT code, HSE06 single point with band energies, 2 runs (16 atoms, 20 k-points, light settings): 2.8 min (bands at 20 k-points) and 7.8 min (bands at 25 k-points) on 16 vCPUs.", "BoltzTraP2, band interpolation and Boltzmann transport (16 atoms, 9 bands, 155 irreducible k-points): 5 s on 4 vCPUs (Intel Xeon).", "BoltzTraP2, band interpolation and search for valleys (16 atoms, 9 bands, 155 irreducible k-points): 3 s on 4 vCPUs (Intel Xeon).", "Together these used 3.1 vCPU-hours."]}}